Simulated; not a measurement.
{"formula": "CaOs2O6", "space_group": "P-31m", "property": "magnetic ground state among collinear orders", "method": {"name": "r²SCAN", "program": "dft", "known_error": "On insulators without a U in our tests, it told rightly whether a magnet has a net moment or is an antiferromagnet in 124 of 135, missed measured ordered moments by 0.4 μB on average, and gave an order to 9 of 22 that really have none. Its competing phases and elements may have used any of our builds. Put on one zero, their energies agreed within 0.13 meV per atom in nine of ten, but about one magnetic run in fifty ended in another state."}, "notes": ["The moments are spins alone, and a site's is that within a sphere whose radius is about 0.4 of its atom's shortest bond. That holds only a third to three quarters of a 4d or 5d ion's spin.", "The values with spin–orbit coupling rest on a further run, with no atom moved and the spins started along c. All the others leave it out.", "With spin–orbit coupling a gap in r²SCAN is usually too narrow, so it needn't be nearer the real one than the gap without.", "The magnetic orders were compared without spin–orbit coupling, which is strong on Os, and can change which is lowest."], "caution": "Some of these results are doubtful; see the notes after them.", "values": {"magnetic_order": "antiferromagnetic", "kind_of_order_is_decided_in_this_method": true, "net_moment_μB_per_formula_unit": 0.0, "site_moments_μB": {"Os": [1.21, -1.21]}, "with_spin_orbit": {"sizes_of_spin_moments_μB": {"Os": 1.15}}, "without_it_on_the_same_k_points": {"sizes_of_spin_moments_μB": {"Os": 1.21}}, "list_of_orders": [{"order": "the ground state's order (spins opposed in all of the Os–Os pairs at 3.00 Å and all at 5.00 Å)", "energy_meV_per_magnetic_atom": -175}, {"order": "spins opposed in all of the Os–Os pairs at 3.00 Å and none at 5.00 Å", "energy_meV_per_magnetic_atom": -174}, {"order": "spins opposed in 2/3 of the Os–Os pairs at 3.00 Å and all at 5.00 Å", "energy_meV_per_magnetic_atom": -119}, {"order": "spins opposed in 2/3 of the Os–Os pairs at 3.00 Å and none at 5.00 Å", "energy_meV_per_magnetic_atom": -117}, {"order": "parallel spins", "energy_meV_per_magnetic_atom": 0}]}, "structure": {"cell": {"a": 5.237, "c": 4.88}, "sites": [["Ca", "1a", 0, 0, 0], ["Os", "2d", "1/3", "2/3", 0.5], ["O", "6k", 0.3692, 0, 0.2872]], "relaxed_in": "r²SCAN", "starting_structure": "a calculated one from the Open Quantum Materials Database"}, "ground_state": {"method": "r²SCAN", "program": "dft", "energy_above_hull_meV_per_atom": 6}, "notes_on_the_results": {"notes": ["By their coarse meshes of k-points, the list's energies can be several meV off.", "Spins are opposed in all of the Os–Os pairs at 3.02 Å.", "This is the lowest state found from nine collinear starts. The list's distances and energies, per Os, are from rougher runs with fewer k-points, on the structure relaxed from parallel spins. With the two compared states relaxed and with the full k-points, this state lies 204 meV per Os below parallel spins. The list leaves out further states, from −71 up.", "Without a U, the gap in r²SCAN of a compound with moments on an open d shell can be several times too narrow."]}}